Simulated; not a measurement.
{"formula": "Mg2ScTaN4", "space_group": "P2/m", "property": "refractive index and optical absorption", "method": {"name": "r²SCAN by independent particles, moved to HSE06's gap, without excitons, local fields, phonons or spin–orbit coupling", "program": "dft", "known_error": "In our tests on 54 crystals with direct gaps over 1.2 eV, it missed the refractive index measured below the gap by 3% on average, while Abbe numbers were about a quarter too high, and absorption near the edge was often only half the measured."}, "notes": ["The onsets share the error of HSE06's gap. In our tests on 150 semiconductors to which it gave 1 to 4 eV, HSE06 missed the measured gap by 0.3 eV on average, and was up to about 1 eV too narrow in ionic ones."], "caution": "Some of these results are doubtful; see the notes after them.", "values": {"refractive_index_at_long_wavelengths": 2.74, "electronic_permittivity": 7.51, "refractive_index_at_589_nm": 2.98, "refractive_index_at_589_nm_by_polarisation": {"nearly perpendicular to the bc plane": 2.75, "at 9° from c": 3.06, "along b": 3.11}, "birefringence_at_long_wavelengths": 0.265, "birefringence_at_589_nm": 0.355, "abbe_number": null, "onset_of_direct_absorption_at_1_per_μm_eV": 2.46, "onset_above_band_gap_eV": 1.08, "onset_of_direct_absorption_at_10_per_μm_eV": 3.08, "direct_absorption_at_589_nm_per_μm": 0.67, "efficiency_of_an_ideal_solar_cell_0.5_μm_thick_by_direct_absorption_percent": 14.9}, "structure": {"cell": {"a": 5.36, "b": 3.119, "c": 5.409, "beta": 109.32}, "sites": [["Mg", "1a", 0, 0, 0], ["Mg", "1f", 0, 0.5, 0.5], ["Sc", "1e", 0.5, 0.5, 0], ["Ta", "1g", 0.5, 0, 0.5], ["N", "2m", 0.265, 0, 0.7409], ["N", "2n", 0.2662, 0.5, 0.2662]], "relaxed_in": "r²SCAN", "starting_structure": "a calculated one from the Alexandria database"}, "ground_state": {"method": "r²SCAN", "program": "dft", "energy_above_hull_meV_per_atom": 24, "magnetic_order": "none"}, "notes_on_the_results": {"notes": ["Every transition is moved up by 0.59 eV, which makes the least direct gap 1.38 eV, as in HSE06. That is also its band gap.", "The transition across r²SCAN's least direct gap, at Γ, is weak: its Kane energy 2|p|²/m is 0.06 eV, as a mean over polarisations. The first transition at that point whose mean Kane energy is 1 eV or more lies 1.53 eV higher.", "Direct absorption that is under 1 per μm, but can still matter in a thick piece, begins at the least direct gap of 1.38 eV.", "Some polarisation reaches 1 per μm at 2.05 eV, and at 3.18 eV all of them do, a spread of 1.14 eV. The first polarisation lies along b and the last at 31° from a, 90° apart.", "Up to 8 eV, the mean ε₂, smoothed, has a peak of 12 at 4.1 eV.", "Light of 589 nm lies above the direct gap, so the index there is the real part of a complex one, which we haven't tested and which can change fast with the wavelength. The mean index rises by 0.2259 from 656 to 486 nm, for an Abbe number of 8.8, which doesn't count, since the crystal absorbs at or near those wavelengths.", "Sunlight (AM1.5G) offers 33.6 mA/cm² above the band gap of 1.38 eV, of which a film 500 nm thick on a mirror, with no reflection at its front, absorbs 15.3. With only the radiative loss of a perfect absorber with that gap, a film's efficiency would be 14.9%.", "The remaining notes are on the crystal's structure and ground state.", "At its size, the gap in r²SCAN is typically 20 to 40% too narrow, by our tests, and can be under half the real one."]}, "run_times": {"this_property": ["HSE06 single point with band energies (8 atoms, 180 k-points, bands at 4 k-points): 27 s on 16 vCPUs (AMD EPYC).", "r²SCAN single point with independent-particle optics, 2 runs (8 atoms, 384 k-points): 12 s (1 k-point for the optics, 21 empty bands) and 2.4 min (31 empty bands) on 4 vCPUs (AMD EPYC).", "Together these used 17 vCPU-minutes."]}}